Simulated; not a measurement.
{"formula": "BaHfSb2", "space_group": "R-3m", "property": "optical response and colour of a metal", "method": {"name": "r²SCAN+rVV10", "program": "dft", "known_error": "In our tests on 21 metals, its reflectance near 633 nm missed the measured one by 4 percentage points in the median, but by 19 to 28 in copper, TiN and AuAl₂, and in an earlier test by 38 in VN."}, "notes": ["The spectrum is that of independent particles, without local fields or spin–orbit coupling. The free electrons' damping isn't calculated, but taken as 0.1 eV. The transitions between bands are smeared by 0.1 eV, and their lifetimes, which would smooth peaks and dips, are left out.", "A reflectance is a flat surface's at normal incidence, and the colour is that of its mirror reflection in daylight. They and ε are means over polarisations. The film is free-standing and has that mean ε, and the sunlight is AM1.5G. The sphere is far smaller than the wavelength, and a value for a range is a mean over photon energy. The dip is the lowest clear local minimum from 390 to 750 nm, and its place is only rough.", "The lowest plasmon is taken as the first energy at which ε₁ rises through zero with an ε₂ under 2, or under 5 if that zero is sharp. The strongest peak of energy loss can lie far higher. Over 8 eV ε₁ often grazes zero, so the plasmon can be many eV wide, and another zero could have counted. Its energy hasn't been tested against measurement."], "structure": {"cell": {"a": 4.338, "c": 23.423}, "sites": [["Ba", "3a", 0, 0, 0], ["Hf", "3b", 0, 0, 0.5], ["Sb", "6c", 0, 0, 0.2333]], "relaxed_in": "r²SCAN+rVV10", "starting_structure": "a calculated one from the Alexandria database"}, "values": {"unscreened_plasma_energy_of_free_electrons_eV": 2.24, "least_unscreened_plasma_energy_over_polarisations_eV": 1.99, "polarisation_of_plasmon_and_onset": "across c", "lowest_plasmon_eV": 12.46, "interband_onset_eV": null, "reflectance_percent": {"450 nm": 38, "550 nm": 34, "633 nm": 42, "650 nm": 43}, "permittivity_at_633_nm": {"ε1": 2.5, "ε2": 11}, "dip_in_reflectance": {"wavelength_nm": 520, "reflectance_percent": 32}, "interband_ε2": {"0.5 eV": 3.3, "0.75 eV": 8.5, "1 eV": 19, "1.25 eV": 20, "1.5 eV": 17, "2 eV": 10, "3 eV": 11, "5 eV": 8.3}, "colour_CIELAB": {"L*": 66, "a*": 9, "b*": -2, "C*": 9}, "sunlight_absorbed_by_an_opaque_piece_percent": 58, "daylight_through_a_10_nm_film_percent": 44, "width_of_hyperbolic_range_eV": 0.0, "absorption_of_a_small_sphere_in_water_um2_per_um3": {"400 to 700 nm": 15, "700 to 1350 nm": 5.7}, "mean_interband_ε2_from_800_to_2500_nm": 15}, "ground_state": {"method": "r²SCAN+rVV10", "program": "dft", "energy_above_hull_meV_per_atom": 8, "magnetic_order": "none"}, "notes_on_the_results": {"notes": ["The free electrons' plasma energy is 2.24 eV (2.4 across c and 2.0 along c). The plasmon is given for light polarised across c, where the crystal conducts best. That polarisation's ε₁ first rises through zero at 0.50 eV, but with an ε₂ of 8.0 that is too damped to count as a plasmon. The lowest zero that is sharp, or has little loss, is the plasmon at 12.46 eV.", "Up to 8 eV, the mean ε₂ of the transitions between bands has local peaks of 21 at 1.2 eV, 11 at 2.9 eV and 7.4 at 6.2 eV. For light polarised across c, the ε₂ of the transitions between bands is already over 1 at 0.3 eV, the lowest energy that is looked at, so no onset is given. A clear window, in which it stays under 1 just above the plasmon, is looked for only where the plasmon lies under 5 eV.", "At 633 nm, by axis, ε is −0.18 + 13i across c and 7.8 + 7.9i along c. Depending on the polarisation, it reflects 47% across c and 33% along c, a contrast of 14 points.", "Between 0.5 and 5 eV, a small sphere of it in water absorbs with its most prominent peak at 2.16 eV, where its cross-section for each volume is 16 μm² per μm³ and ε is 1.5 + 8.9i for the polarisation that absorbs most. By 5 eV that cross-section has risen further, to 61. The sphere's plasmon needs ε₁ near −3.5 and a small ε₂.", "From 5.18 eV to 6.08 eV, ε₁ is negative for one polarisation and positive for another, and that is the widest of several such stretches. But to count as hyperbolic it has to be larger in size than ε₂ in both, and no such range is 0.05 eV wide. Within that stretch it comes nearest at 5.66 eV, where ε is −1.4 + 5.0i across c and 2.2 + 7.6i along c."]}, "run_times": {"this_property": ["r²SCAN+rVV10 single point with independent-particle optics (4 atoms, 500 k-points, 79 bands, k·p interpolation between the k-points): 47 s on 4 vCPUs (AMD EPYC)."]}}